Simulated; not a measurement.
{"formula": "MgRh3O6", "space_group": "P2/m", "property": "Bader charges", "method": {"name": "r²SCAN, with Bader's analysis of the density", "program": "our DFT code", "known_error": "In our tests on over 100 crystals, our DFT code's and VASP's mean charges of an element differed by 0.01 e in the median, and by about 0.3 e at most, in perchlorates, where our DFT code's match a calculation with all the electrons."}, "notes": ["Sites are numbered by element in the order of the structure's list, and are given only where an element's atoms differ by 0.05 e or more.", "A Bader charge is not an oxidation state: in a salt it's usually smaller, and in an alloy it also counts how the atoms share the space.", "Our own script averages the atoms' charges, and gives any maximum of the density on a bond between two like atoms of a non-metal or metalloid to those atoms.", "Electrons between the atoms, as in an electride, count as an atom's unless the density has a maximum there.", "The remaining notes are on the crystal's structure and ground state.", "Without a U, r²SCAN can turn an insulating oxide or halide with moments into a metal.", "r²SCAN can give a metal moments that are too large, or that the real one lacks, and can choose the wrong order."], "structure": {"cell": {"a": 6.056, "b": 3.074, "c": 6.189, "beta": 109.08}, "sites": [["Mg", "1a", 0, 0, 0], ["Rh", "1e", 0.5, 0.5, 0], ["Rh", "1f", 0, 0.5, 0.5], ["Rh", "1g", 0.5, 0, 0.5], ["O", "2m", 0.1846, 0, 0.4711], ["O", "2m", 0.4154, 0, 0.1674], ["O", "2n", 0.1404, 0.5, 0.8455]], "relaxed_in": "r²SCAN", "starting_structure": "a calculated one from the Alexandria database"}, "values": {"mean_charges_e": {"Mg": 1.77, "Rh": 1.45, "O": -1.02}, "charges_of_unlike_sites_e": {"Rh1": 1.51, "Rh2": 1.62, "Rh3": 1.22, "O1": -0.91, "O2": -0.99, "O3": -1.17}, "mean_basin_volumes_Å3": {"Mg": 5.3, "Rh": 12.4, "O": 11.1}}, "ground_state": {"method": "r²SCAN", "program": "our DFT code", "energy_above_hull_meV_per_atom": 73, "magnetic_order": "ferrimagnetic"}, "run_times": {"this_property": ["Our DFT code, r²SCAN single point with Bader charges (10 atoms, 784 k-points, spin-polarised): 46 s on 16 vCPUs (AMD EPYC)."]}}